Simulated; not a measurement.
{"formula": "Au3VSe4", "space_group": "P-43m", "property": "band gap under pressure", "method": {"name": "r²SCAN+rVV10, from cells of slightly less and more volume with the shape and atoms relaxed, at 0 K", "program": "dft", "known_error": "In our tests of r²SCAN on nine mostly stiff crystals without moments, the gap's dE/d ln V was on average 1.0 eV from the measured one and its dE/dP 7 meV per GPa, though a soft crystal's error per GPa can be many times that."}, "notes": ["The slopes leave out spin–orbit coupling, which can change them."], "caution": "The crystal's structure or ground state is in some doubt; see the notes after the results.", "structure": {"cell": {"a": 5.952}, "sites": [["Au", "3c", 0, 0.5, 0.5], ["V", "1b", 0.5, 0.5, 0.5], ["Se", "4e", 0.2642, 0.2642, 0.2642]], "relaxed_in": "r²SCAN+rVV10", "starting_structure": "a calculated one from the Alexandria database"}, "values": {"gap_slope_with_pressure_meV_per_GPa": 57.3, "gap_slope_with_log_volume_eV": -2.05, "least_direct_gap_slope_with_log_volume_eV": -1.45, "hydrostatic_bulk_modulus_GPa": 35.8}, "ground_state": {"method": "r²SCAN+rVV10", "program": "dft", "energy_above_hull_meV_per_atom": 159, "band_gap_eV": 0.72, "band_gap_with_spin_orbit_eV": 0.73, "magnetic_order": "none"}, "notes_on_the_results": {"notes": ["With 2% less and more volume (steps of 0.02 in ln V), and the shape and atoms relaxed, the pressure changes by +0.74 and −0.69 GPa, which is a bulk modulus of 35.8 GPa.", "The r²SCAN+rVV10 gap changes by +41 meV when squeezed and by −41 meV when stretched, so dE/d ln V is −2.05 eV and dE/dP is 57.3 meV per GPa.", "The least direct gap changes by +29 meV when squeezed and by −30 meV when stretched, so its dE/d ln V is −1.45 eV and its dE/dP is 40.7 meV per GPa.", "The remaining notes are on the crystal's structure and ground state.", "At its size, the gap in r²SCAN+rVV10 is typically 20 to 40% too narrow, by our tests, and can be under half the real one."]}, "run_times": {"this_property": ["r²SCAN+rVV10 relaxation in a fixed cell, 2 runs (8 atoms, 256 k-points): 13 s (1 step) and 20 s (2 steps) on 4 vCPUs (AMD EPYC).", "r²SCAN+rVV10 relaxation in a fixed cell (8 atoms, 256 k-points, 3 steps): 9 s on 16 vCPUs (AMD EPYC).", "r²SCAN+rVV10 single point with band energies, 3 runs (8 atoms, 108 k-points, bands at 27 k-points): 12 s each on 4 vCPUs (AMD EPYC), summing to 36 s.", "Together these used 7.0 vCPU-minutes."]}}